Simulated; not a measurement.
{"formula": "Al2O3", "space_group": "R3m", "property": "refractive index and optical absorption", "method": {"name": "r²SCAN by independent particles, moved to HSE06's gap, without excitons, local fields, phonons or spin–orbit coupling", "program": "dft", "known_error": "In our tests on 54 crystals with direct gaps over 1.2 eV, it missed the refractive index measured below the gap by 3% on average, while Abbe numbers were about a quarter too high, and absorption near the edge was often only half the measured."}, "notes": ["The onsets share the error of HSE06's gap. In our tests on 19 crystals other than halides to which it gave over 6 eV, HSE06 missed the measured gap, mostly an edge of absorption, by 0.65 eV on average, and was usually too narrow.", "The remaining notes are on the crystal's structure and ground state.", "The gap in r²SCAN is typically 20 to 30% too narrow, by our tests."], "structure": {"cell": {"a": 3.003, "c": 17.34}, "sites": [["Al", "3a", 0, 0, 0], ["Al", "3a", 0, 0, 0.5003], ["O", "3a", 0, 0, 0.1112], ["O", "3a", 0, 0, 0.6653], ["O", "3a", 0, 0, 0.8869]], "relaxed_in": "r²SCAN", "starting_structure": "a calculated one from the Alexandria database"}, "values": {"refractive_index_at_long_wavelengths": 1.71, "electronic_permittivity": 2.92, "refractive_index_at_589_nm": 1.72, "refractive_index_at_589_nm_by_polarisation": {"across c": 1.74, "along c": 1.69}, "birefringence_at_long_wavelengths": 0.046, "birefringence_at_589_nm": 0.046, "abbe_number": 77, "onset_of_direct_absorption_at_1_per_μm_eV": 6.12, "onset_above_band_gap_eV": 0.08, "onset_of_direct_absorption_at_10_per_μm_eV": 7.4, "direct_absorption_at_589_nm_per_μm": 0, "efficiency_of_an_ideal_solar_cell_0.5_μm_thick_by_direct_absorption_percent": 0.0}, "measured": ["Measured on Al2O3 (phase not stated): electronic permittivity 3.1 (from n squared).", "Measured on Al2O3 (amorphous): electronic permittivity 3.2.", "Measured on Al2O3 (phase not stated): refractive index 1.75 (visible).", "Measured on Al2O3 (sapphire, R-3c): refractive index 1.76 (single crystal, at 1000 nm, in the basal plane).", "Measured on Al2O3 (hexagonal-rhombohedral, R-3c): refractive index 1.76 (ceramic, along c).", "Measured on Al2O3 (sapphire, R-3c): refractive index 1.755 (single crystal, at 1010 nm, slightly birefringent).", "Measured on Al2O3 (phase not stated): refractive index 1.768 (at 589 nm, in the basal plane, hexagonal).", "Measured on Al2O3 (phase not stated): refractive index 1.76 (at 589 nm, along c, hexagonal).", "Measured on Al2O3 (phase not stated): refractive index 1.76 (at 760 nm).", "Measured on Al2O3 (corundum, R-3c): refractive index 1.761 (single crystal, at 589 nm, along c, ruby, approximate).", "Measured on Al2O3 (corundum, R-3c): size of the birefringence 0.008 (ruby and sapphire varieties).", "Measured on Al2O3 (sapphire, R-3c): size of the birefringence 0.008 (single crystal, at 1053 nm).", "Measured on Al2O3 (phase not stated): size of the birefringence 0.008."], "ground_state": {"method": "r²SCAN", "program": "dft", "energy_above_hull_meV_per_atom": 107, "magnetic_order": "none"}, "notes_on_the_results": {"notes": ["Every transition is moved up by 0.98 eV, which makes the least direct gap 6.04 eV, as in HSE06. That is also its band gap.", "The transition across r²SCAN's least direct gap, at Γ, is allowed: its Kane energy 2|p|²/m is 2.98 eV, as a mean over polarisations (0.00 across c and 9.0 along c).", "Some polarisation reaches 1 per μm at 6.05 eV, and at 7.03 eV all of them do, a spread of 0.98 eV. By axis, it is first reached at 7.03 eV across c and 6.05 eV along c.", "The remaining notes are on the crystal's structure and ground state.", "The crystal lies 107 meV per atom above another structure of this formula, a measured one (COD 2300448) in space group R-3c."]}, "run_times": {"this_property": ["HSE06 single point (5 atoms, 108 k-points): 5 s on 16 vCPUs (Intel Xeon).", "r²SCAN single point with independent-particle optics (5 atoms, 432 k-points, 25 bands, k·p interpolation between the k-points): 19 s on 4 vCPUs (Intel Xeon).", "r²SCAN single point with independent-particle optics (5 atoms, 432 k-points, 1 k-point for the optics, 9 empty bands): 7 s on 4 vCPUs (Intel Xeon).", "Together these used 3.1 vCPU-minutes."]}}